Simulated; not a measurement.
{"formula": "Y4NiSe2S", "space_group": "P2/m", "property": "orbital make-up of the electronic states", "method": {"name": "r²SCAN, with Löwdin's projections of the states", "program": "our DFT code", "known_error": "In our tests on 61 crystals, our DFT code and VASP agreed within 0.05 eV on a centre and 1 point on a share nine times in ten, but another choice of orbitals often changes a share by 10 to 60% of itself, and typically moves a centre by 0.1 eV, or by 0.3 for an early metal's d and 0.7 for a metal's p."}, "notes": ["Our DFT code projects the states on free atoms' orbitals, made orthogonal by Löwdin's method, and our own script averages over energy, so counts and shares are approximate.", "A shell's centre is the mean energy of the middle 80% of its filled states, over all its element's atoms, and its marks are the means around their 10% and 90% points. Its count includes its share of the bonds, so a formally empty shell has one too.", "Energies are from the Fermi level, and states are counted down to −12 eV, or −17 for Y 4d, Se 4p and S 3p. A shell may have gaps between its marks, so its centre is a mean and needn't be a level. Weight in a distant band can pull a mark far out, and the centre too.", "Densities of states are of both spins, and are converged to about 5%, except beside narrow peaks and in dips. Those at the Fermi level are averaged over about 0.1 eV, so beside a steep edge they take in its tail.", "The rest of the states lies in shells that aren't named, such as most elements' outer s, or in no orbital, as between the atoms. Most metals' empty p shells aren't projected on, so their neighbours' counts and shares take in part of that weight.", "The d shell of Y is wide enough to take in part of the neighbours' states, so its weight in the filled states and at the Fermi level can be too high.", "These states are calculated without spin–orbit coupling, which would split Se 4p."], "caution": "The crystal's structure or ground state is in some doubt; see the notes after the results.", "structure": {"cell": {"a": 7.027, "b": 3.914, "c": 7.078, "beta": 108.77}, "sites": [["Y", "2m", 0.2485, 0, 0.7695], ["Y", "2n", 0.2309, 0.5, 0.2238], ["Ni", "1a", 0, 0, 0], ["Se", "1f", 0, 0.5, 0.5], ["Se", "1g", 0.5, 0, 0.5], ["S", "1e", 0.5, 0.5, 0]], "relaxed_in": "r²SCAN", "starting_structure": "a calculated one from the Alexandria database"}, "values": {"filled_shells": {"Y 4d": {"electrons_per_atom": 2.1, "centre_eV": -2.89, "lower_mark_eV": null, "upper_mark_eV": -0.3}, "Ni 3d": {"electrons_per_atom": 8.9, "centre_eV": -1.99, "lower_mark_eV": -2.3, "upper_mark_eV": -1.7}, "Se 4p": {"electrons_per_atom": 4.7, "centre_eV": -4.51, "lower_mark_eV": -5.7, "upper_mark_eV": -3.3}, "S 3p": {"electrons_per_atom": 4.7, "centre_eV": -5.09, "lower_mark_eV": -6.0, "upper_mark_eV": -4.0}}, "states_at_the_fermi_level_per_eV_per_atom": 0.45, "mean_states_per_eV_per_atom_in_ranges_from_the_fermi_level": {"−1.5 to 0 eV": 0.33, "−0.3 to 0 eV": 0.48, "0 to 0.3 eV": 0.53, "0 to 1.5 eV": 0.47}, "shares_at_the_fermi_level_percent": {"Y 4d": 72, "Ni 3d": 8, "Se 4p": 5, "S 3p": 1, "the rest": 14}, "states_at_the_fermi_level_per_eV_per_atom_of_its_element": {"Y 4d": 0.65, "Ni 3d": 0.28, "Se 4p": 0.082, "S 3p": 0.049}}, "ground_state": {"method": "r²SCAN", "program": "our DFT code", "energy_above_hull_meV_per_atom": 38, "magnetic_order": "antiferromagnetic", "kind_of_order_is_decided_in_this_method": false}, "notes_on_the_results": {"notes": ["Part of Y 4d lies far down, among the s bands, which pull its lower mark down to −8.6 eV, so that isn't given as a value.", "Within 1.5 eV of the Fermi level the density of states, per eV and atom and averaged over about 0.1 eV, is highest (0.71) at −0.50 eV. It stays above half of that from −0.78 to +0.53 eV. Unaveraged, it is under 0.002, as in a gap or a very light band, from about −1.53 to −1.23 eV.", "The remaining notes are on the crystal's structure and ground state.", "The magnetic order is undecided, since the lowest states are too close to rank with confidence. Only some starts reach its moments, and DFT often gives such a metal moments that the real one lacks, so this one's may not be real."]}, "run_times": {"this_property": ["Our DFT code, r²SCAN single point with density of states (16 atoms, 135 k-points, 850-point k-mesh for the density of states, spin-polarised): 2.0 min on 16 vCPUs (AMD EPYC)."]}}